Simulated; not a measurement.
{"formula": "BaRh2Ga9", "space_group": "P6/mmm", "property": "plasma frequency and Fermi velocity", "method": {"name": "r²SCAN", "program": "The DFT code and BoltzTraP2 26.3.1", "known_error": "In our tests on 28 metals, its plasma frequencies missed the measured ones by 13% in the median and were mostly too high, most of all in the magnets Fe and FeSn, at 1.7 and 2.6 times the measured."}, "notes": ["BoltzTraP2 interpolated the bands from 90 irreducible k-points. The sums over the Fermi surface are at 300 K, without spin–orbit coupling. The plasma frequency is Drude's, unscreened. All electrons are taken to have one mean free path λ, which isn't calculated. Correlations that make electrons heavier are left out."], "values": {"plasma_frequency_eV": 3.31, "rms_fermi_velocity_1e5_m_per_s": 7.4, "resistivity_times_mean_free_path_1e-16_ohm_m2": 34.1, "lowest_plasma_frequency_eV": 3.09, "highest_plasma_frequency_eV": 3.71, "resistivity_times_mean_free_path_along_best_axis_1e-16_ohm_m2": 28.3, "resistivity_times_mean_free_path_along_worst_axis_1e-16_ohm_m2": 38.0}, "structure": {"cell": {"a": 8.087, "c": 4.009}, "sites": [["Ba", "1a", 0, 0, 0], ["Rh", "2c", "1/3", "2/3", 0], ["Ga", "3f", 0.5, 0, 0], ["Ga", "6m", 0.2068, 0.4136, 0.5]], "relaxed_in": "r²SCAN", "starting_structure": "a calculated one from the Alexandria database"}, "ground_state": {"method": "r²SCAN", "program": "dft", "energy_above_hull_meV_per_atom": 17, "magnetic_order": "none"}, "notes_on_the_results": {"notes": ["The plasma frequency is 3.09 eV in the ab plane and 3.71 along c, with a root mean square of 3.31. On their own k-mesh, these sums have 0.14 states per eV and atom at the Fermi level.", "The resistivity times λ is 38.0 × 10⁻¹⁶ Ω m² in the ab plane and 28.3 along c, with a harmonic mean of 34.1."]}, "run_times": {"this_property": ["r²SCAN single point with band energies (12 atoms, 250 k-points, bands at 49 k-points): 25 s on 4 vCPUs (AMD EPYC).", "r²SCAN single point with band energies, 2 runs (12 atoms, 250 k-points): 11 s (bands at 90 k-points) and 18 s (bands at 320 k-points) on 16 vCPUs (AMD EPYC).", "BoltzTraP2, band interpolation and Boltzmann transport, 2 runs (12 atoms, 7 bands): 7 s (49 irreducible k-points) and 8 s (90 irreducible k-points) on 4 vCPUs (AMD EPYC).", "Together these used 10 vCPU-minutes."]}}